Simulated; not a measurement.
{"formula": "SrMgPtAg", "space_group": "R3m", "property": "relaxed structure and formation energy", "method": {"name": "r²SCAN", "program": "our DFT code", "known_error": "On alloys and other crystals with few anions or none in our tests, it missed measured formation enthalpies by 0.05 eV per atom and volumes by 1.5% on average. Its competing phases and elements may have used any of our builds. Put on one zero, their energies agreed within 0.13 meV per atom in nine of ten, but about one magnetic run in fifty ended in another state."}, "notes": ["A learned potential took the relaxation's first steps, and DFT finished it. No distortion of lower symmetry was looked for, except any that an order of spins or orbitals brings, so the crystal may be unstable against one.", "The values with spin–orbit coupling rest on a further run, with no atom moved. All the others leave it out. In our tests on six compounds, our DFT code and VASP differed by 0.01 eV per atom on average in the coupling's effect on the formation energy.", "The hull is built from a list of measured and predicted phases of these elements, in the same method. Most of those were relaxed by a learned potential and then loosely by DFT, which in a few left the potential's cell as it was.", "In our tests the cohesive energies of 22 transition metals missed by 0.4 eV per atom on average, and a compound carries its elements' errors in proportion.", "The states at the Fermi level are averaged over about 0.1 eV.", "The formation energy is relative to fcc Sr (ferromagnetic in r²SCAN, unlike the real metal; the moments lower that metal by about 8 meV per Sr atom), hcp Mg, fcc Pt and fcc Ag.", "Our list of phases has no other structure of this formula, so none was compared."], "values": {"formation_energy_eV_per_atom": -0.569, "energy_above_hull_meV_per_atom": 72, "cohesive_energy_eV_per_atom": 3.58, "band_gap_eV": 0.0, "states_at_fermi_level_per_eV_per_atom": 0.32, "unenhanced_sommerfeld_coefficient_mJ_per_K2_per_mol_of_atoms": 0.76, "density_g_per_cm3": 7.14, "volume_Å3_per_atom": 24.11, "magnetic_order": "none", "formation_energy_with_spin_orbit_eV_per_atom": -0.542, "band_gap_with_spin_orbit_eV": 0.0, "states_at_fermi_level_with_spin_orbit_per_eV_per_atom": 0.34, "dimensions_of_bonding": 3, "is_polar": true, "nearest_neighbours_Å": {"Mg–Pt": 2.67, "Mg–Ag": 2.77, "Sr–Pt": 3.18}, "neighbours": {"Sr": "4 Pt (1 at 3.18 and 3 at 3.38 Å), 4 Ag (1 at 3.21 and 3 at 3.36 Å) and 3 Mg at 3.59 Å", "Mg": "3 Pt at 2.67 Å, 3 Ag at 2.77 Å and 3 Sr at 3.59 Å", "Pt": "3 Mg at 2.67 Å, 3 Ag at 2.88 Å and 4 Sr (1 at 3.18 and 3 at 3.38 Å)", "Ag": "3 Mg at 2.77 Å, 3 Pt at 2.88 Å and 4 Sr (1 at 3.21 and 3 at 3.36 Å)"}, "lowest_mixture_of_other_formulas": [{"formula": "SrMg2Pt2", "space_group": "I4/mmm", "share_of_atoms": 0.625, "formation_energy_eV_per_atom": -0.853, "structure_is_from": "OQMD"}, {"formula": "SrAg2", "space_group": "Imma", "share_of_atoms": 0.375, "formation_energy_eV_per_atom": -0.287, "structure_is_from": "the Materials Project"}], "energy_above_that_mixture_meV_per_atom": 72}, "structure": {"cell": {"a": 4.597, "c": 15.813}, "sites": [["Sr", "3a", 0, 0, 0], ["Mg", "3a", 0, 0, 0.4865], ["Pt", "3a", 0, 0, 0.7989], ["Ag", "3a", 0, 0, 0.2029]], "relaxed_in": "r²SCAN", "before_relaxation": {"source": "a calculated one from the Alexandria database", "space_group": "R3m", "cell": {"a": 4.63, "c": 15.828}, "sites": [["Sr", "3a", 0, 0, 0], ["Mg", "3a", 0, 0, 0.4856], ["Pt", "3a", 0, 0, 0.7969], ["Ag", "3a", 0, 0, 0.205]]}}, "notes_on_the_results": {"notes": ["No lower state came from starting with parallel spins."]}, "run_times": {"relaxation_and_ground_state": ["The learned potential PET-MAD, first guess at the structure, which DFT may not use (4 atoms): 10 s on 4 vCPUs (Intel Xeon).", "Our DFT code, r²SCAN single point, 4 runs (4 atoms): from 6 s (108 k-points, spin-polarised) to 14 s (432 k-points, light settings) on 4 vCPUs, summing to 38 s.", "Our DFT code, r²SCAN relaxation (4 atoms, 448 k-points, 6 steps): 15 s on 4 vCPUs (AMD EPYC).", "Our DFT code, r²SCAN relaxation (4 atoms, 2,560 k-points, 5 steps): 18 s on 16 vCPUs (AMD EPYC).", "Our DFT code, r²SCAN single point with band energies (4 atoms, 675 k-points, bands at 208 k-points): 17 s on 4 vCPUs (AMD EPYC).", "Our DFT code, r²SCAN single point with density of states (4 atoms, 1,600 k-points): 29 s on 4 vCPUs (Intel Xeon).", "Our DFT code, r²SCAN+SOC single point with density of states (4 atoms, 1,600 k-points): 21 s on 16 vCPUs (AMD EPYC).", "Together these used 18 vCPU-minutes."]}}